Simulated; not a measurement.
{"formula": "K2CdP2O7", "space_group": "C2/c", "property": "spin–orbit splittings at the band edges", "method": {"name": "r²SCAN with spin–orbit coupling", "program": "dft", "known_error": "In our tests on 11 semiconductors with no atom heavier than tellurium, r²SCAN's split-off energies were typically 5% under the measured ones (in Carrier and Wei, arXiv:cond-mat/0403409), while its gaps are usually too narrow, and its spin splittings have had only one test against measurement (Sakano et al., arXiv:1205.3005)."}, "notes": ["The bands, and so the gap, were made self-consistent with spin–orbit coupling, with no atom moved.", "The crystal has an inversion, which with time reversal keeps every level twofold, so no band's spins are split.", "The remaining notes are on the crystal's structure and ground state.", "The gap in r²SCAN is typically 20 to 30% too narrow, by our tests."], "values": {"r²SCAN_gap_without_the_coupling_eV": 4.76, "r²SCAN_gap_with_the_coupling_eV": 4.76, "valence_top_at": "Γ", "conduction_bottom_at": "Γ", "valence_spin_splitting_meV": 0, "valence_spin_splitting_coefficient_α_eV_Å": 0, "conduction_spin_splitting_meV": 0, "conduction_spin_splitting_coefficient_α_eV_Å": 0}, "structure": {"cell": {"a": 9.766, "b": 5.56, "c": 12.806, "beta": 106.88}, "sites": [["K", "8f", 0.1497, 0.2073, 0.668], ["Cd", "4c", 0.25, 0.25, 0], ["P", "8f", 0.027, 0.2828, 0.3699], ["O", "4e", 0, 0.1554, 0.25], ["O", "8f", 0.1048, 0.4818, 0.8654], ["O", "8f", 0.1123, 0.0957, 0.4467], ["O", "8f", 0.1241, 0.3219, 0.1215]], "relaxed_in": "r²SCAN", "starting_structure": "a measured one from the Crystallography Open Database"}, "ground_state": {"method": "r²SCAN", "program": "dft", "energy_above_hull_meV_per_atom": 0, "magnetic_order": "none"}, "notes_on_the_results": {"notes": ["Without the coupling, neither edge is a threefold level that lies clear of the other bands, so no split-off energy is given."]}, "run_times": {"this_property": ["r²SCAN+SOC single point with band energies (24 atoms, 32 k-points, with a search for the band edges over many further k-points): 25 s on 16 vCPUs (AMD EPYC)."]}}